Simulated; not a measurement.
{"formula": "Al2CO", "space_group": "P-4m2", "property": "Bader charges", "method": {"name": "r²SCAN, with Bader's analysis of the density", "program": "our DFT code", "known_error": "In our tests on over 100 crystals, our DFT code's and VASP's mean charges of an element differed by 0.01 e in the median, and by about 0.3 e at most, in perchlorates, where our DFT code's match a calculation with all the electrons."}, "notes": ["A Bader charge is not an oxidation state: in a salt it's usually smaller, and in an alloy it also counts how the atoms share the space.", "Our own script averages the atoms' charges, and gives any maximum of the density on a bond between two like atoms of a non-metal or metalloid to those atoms.", "The remaining notes are on the crystal's structure and ground state.", "The gap in r²SCAN is typically 20 to 30% too narrow, by our tests."], "values": {"mean_charges_e": {"Al": 2.43, "C": -3.05, "O": -1.81}, "mean_basin_volumes_Å3": {"Al": 4.2, "C": 21.2, "O": 14.8}}, "structure": {"cell": {"a": 3.274, "c": 4.141}, "sites": [["Al", "2g", 0, 0.5, 0.2393], ["C", "1a", 0, 0, 0], ["O", "1c", 0.5, 0.5, 0.5]], "relaxed_in": "r²SCAN", "starting_structure": "a calculated one from the Open Quantum Materials Database"}, "ground_state": {"method": "r²SCAN", "program": "our DFT code", "energy_above_hull_meV_per_atom": 100, "magnetic_order": "none"}, "notes_on_the_results": {"notes": ["The remaining notes are on the crystal's structure and ground state.", "Another structure of this formula, one from the Materials Project in space group Pna2_1, lies 19 meV per atom below the crystal."]}, "run_times": {"this_property": ["Our DFT code, r²SCAN single point with Bader charges (4 atoms, 768 k-points): 6 s on 4 vCPUs (AMD EPYC)."]}}